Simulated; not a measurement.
{"formula": "Pt2B", "space_group": "Fddd", "property": "relaxed structure and formation energy", "method": {"name": "r²SCAN", "program": "our DFT code", "known_error": "On alloys and other crystals with few anions or none in our tests, it missed measured formation enthalpies by 0.05 eV per atom and volumes by 1.5% on average. Its competing phases and elements may have used one too. Put on one zero, their energies agreed within 0.13 meV per atom in nine of ten, but about one magnetic run in fifty ended in another state."}, "notes": ["A learned potential took the relaxation's first steps, and DFT finished it. No distortion of lower symmetry was looked for, except any that an order of spins or orbitals brings, so the crystal may be unstable against one.", "The values with spin–orbit coupling rest on a further run, with no atom moved. All the others leave it out. In our tests on six compounds, our DFT code and VASP differed by 0.01 eV per atom on average in the coupling's effect on the formation energy.", "The hull is built from a list of measured and predicted phases of these elements, in the same method. Most of those were relaxed by a learned potential and then loosely by DFT, which in a few left the potential's cell as it was.", "In our tests the cohesive energies of 22 transition metals missed by 0.4 eV per atom on average, and a compound carries its elements' errors in proportion.", "The states at the Fermi level are averaged over about 0.1 eV.", "The formation energy is relative to fcc Pt and α-rhombohedral B."], "values": {"formation_energy_eV_per_atom": -0.269, "energy_above_hull_meV_per_atom": 16, "cohesive_energy_eV_per_atom": 6.12, "band_gap_eV": 0.0, "states_at_fermi_level_per_eV_per_atom": 0.26, "unenhanced_sommerfeld_coefficient_mJ_per_K2_per_mol_of_atoms": 0.62, "density_g_per_cm3": 16.93, "volume_Å3_per_atom": 13.11, "magnetic_order": "none", "formation_energy_with_spin_orbit_eV_per_atom": -0.238, "band_gap_with_spin_orbit_eV": 0.0, "states_at_fermi_level_with_spin_orbit_per_eV_per_atom": 0.28, "dimensions_of_bonding": 3, "is_polar": false, "nearest_neighbours_Å": {"Pt–B": 2.17}, "neighbours": {"Pt": "3 B (1 at 2.17, 1 at 2.20 and 1 at 2.22 Å) and 7 Pt at 2.75 to 2.92 Å [1 more B at 2.99 Å]", "B": "6 Pt (2 at 2.17, 2 at 2.20 and 2 at 2.22 Å)"}, "lowest_mixture_of_other_formulas": [{"formula": "Pt3B2", "space_group": "R-3c", "share_of_atoms": 0.556, "formation_energy_eV_per_atom": -0.247, "structure_is_from": "Alexandria"}, {"formula": "Pt3B", "space_group": "P222_1", "share_of_atoms": 0.444, "formation_energy_eV_per_atom": -0.238, "structure_is_by_analogy": true}], "energy_above_that_mixture_meV_per_atom": -27}, "structure": {"origin_choice": 2, "cell": {"a": 6.693, "b": 8.708, "c": 10.797}, "sites": [["Pt", "32h", 0.0832, 0.3449, 0.0002], ["B", "16g", 0.125, 0.125, 0.3414]], "relaxed_in": "r²SCAN", "before_relaxation": {"source": "a calculated one from the Alexandria database", "space_group": "Fddd", "origin_choice": 2, "cell": {"a": 6.735, "b": 8.772, "c": 10.885}, "sites": [["Pt", "32h", 0.0833, 0.3445, 0.0001], ["B", "16g", 0.125, 0.125, 0.3427]]}}, "notes_on_the_results": {"notes": ["The crystal lies 16 meV per atom above another structure of this formula, one built by analogy with a form of Pd₂B, in space group Pnnm. That structure has a formation energy of −0.285 eV per atom and 13.1 Å³ per atom, and is listed with 6 atoms in its primitive cell. On its own mesh of k-points, that structure's gap is zero in r²SCAN.", "No lower state came from starting with parallel spins.", "Its electrons could fill whole bands, but these overlap the next by at least 1.67 eV."]}, "run_times": {"relaxation_and_ground_state": ["The learned potential PET-MAD, first guess at the structure, which DFT may not use (12 atoms): 20 s on 4 vCPUs (AMD EPYC).", "Our DFT code, r²SCAN single point, 5 runs (12 atoms): from 11 s (4×4×4 k-mesh, spin-polarised) to 24 s (576 k-points) on 4 vCPUs (AMD EPYC), summing to 78 s.", "Our DFT code, r²SCAN relaxation, 2 runs (12 atoms): 12 s (288 k-points, 6 steps) and 15 s (576 k-points, 5 steps) on 16 vCPUs (AMD EPYC).", "Our DFT code, r²SCAN single point with band energies (12 atoms, 288 k-points, bands at 251 k-points): 17 s on 16 vCPUs (AMD EPYC).", "Our DFT code, r²SCAN single point with density of states (12 atoms, 147 k-points, 1,176-point k-mesh for the density of states): 12 s on 16 vCPUs (AMD EPYC).", "Our DFT code, r²SCAN+SOC single point with density of states (12 atoms, 147 k-points, 1,176-point k-mesh for the density of states): 28 s on 16 vCPUs (AMD EPYC).", "Together these used 29 vCPU-minutes."]}}